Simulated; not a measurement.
{"material": "amorphous Si₆₉La₃₁ oxynitride with 25% N", "family": "silicate glasses and oxynitrides", "design": {"base": "Si", "second": "La", "second_percent": 31, "third": null, "third_percent": 0, "fourth": null, "fourth_percent": 0, "nitrogen": 25}, "nominal_atomic_percent": {"La": 11.74, "N": 15.53, "O": 46.59, "Si": 26.14}, "method": "One cell of this glass, which learned potentials quenched from the melt and DFT then relaxed. One cell's values scatter about the glass's. Springs kept the hot anions from pairing. So fast a quench leaves more disorder than a real glass has, and the composition may really crystallise or unmix. VASP then calculated the cells in r²SCAN+rVV10 at one k-point, without spin. A cell counts as relaxed if no force is over 0.15 eV/Å. A learned potential proposes how the ions follow a strain or a field, and directions in which it slides are pinned. That can leave one cell's modulus a fifth too high. The moduli are Voigt's averages, an upper bound. Neighbours are counted within 1.32 times the cation's usual distance to its three nearest anions, and their means are over the cations. The mean bond length averages each kind of bond's median. The formation energy is from the elements' crystals and molecules, whose runs had their own cutoff and k-meshes, with no correction. The electrons' responses are plain r²SCAN's. The spectrum is of independent electrons on a finer mesh, with the empty bands raised by HSE06's shift. Tauc's line is fitted where α is 30,000 to 200,000 per cm, and no gap is given where it ends well below the cells' lowest transitions. The index is at 633 nm, from ε∞ in a finite field, with that spectrum's dispersion.", "check_against_measurements": {"summary": "Against measurements on dense films and bulk glasses of oxides and oxynitrides, this method's mean error, and its root-mean-square error in a change, were: density 1% low and 5% (45 cases); Young's modulus 18% low and 21% (29 cases); index 1% high and 3% (34 cases); dielectric constant κ 3% low and 37% (76 cases); Tauc gap 13% low and 23% (31 cases, and 1 with no value). Over amorphous materials of all sorts, they were 1% high and 2% for 50 bond lengths, and 1% high and 13% for 53 coordination numbers. No formation energy or thermal conductivity was compared.", "properties": {"density": {"bar": "met", "least_change_taken_as_resolved": "12%"}, "Young's modulus": {"bar": "missed, with an error in a change of 21% (23% among films), against a bar of 11% and 64% for predicting no change", "least_change_taken_as_resolved": "26%"}, "refractive index": {"bar": "missed, with an error in a change of 4.1% among films, against a bar of 3.5% and 19% for predicting no change", "least_change_taken_as_resolved": "7%"}, "dielectric constant κ": {"bar": "missed, with an error in a change of 37% (45% among films), against a bar of 15% and 90% for predicting no change", "least_change_taken_as_resolved": "57%"}, "Tauc gap": {"bar": "missed, with an error in a change of 23%, against a bar of 9% and 39% for predicting no change", "least_change_taken_as_resolved": "26%"}, "mean bond length": {"bar": "missed, with an error in a change of 2.7% among films, against a bar of 2% and 22% for predicting no change", "least_change_taken_as_resolved": "4%"}, "mean coordination number": {"bar": "missed, with an error in a change of 13% (15% among films), against a bar of 10% and 69% for predicting no change", "least_change_taken_as_resolved": "17%"}}}, "known_limit": "In the comparison with measurements, five of nine films with much La or Zr had a calculated κ of 1.6 to 1.8 times the measured one, though two of LaLuO₃ had a third too little. So a rise in κ that comes from adding either may not be real.", "atoms_in_the_cell": {"La": 12, "N": 16, "O": 48, "Si": 27}, "density_g_per_cm3": 4.084, "youngs_modulus_gpa": 86.399, "mean_coordination": 4.949, "mean_bond_length_angstrom": 2.057, "formation_energy_ev_per_atom": -2.746, "static_dielectric_constant": 11.893, "refractive_index": 1.837, "tauc_gap_ev": 5.307, "bulk_modulus_gpa": 78.604, "shear_modulus_gpa": 32.806, "electronic_dielectric_constant": 3.306, "hse06_gap_between_levels_at_gamma_ev": 5.155, "failures": [], "structure_from_the_learned_potential": {"cubic_cell_side_angstrom": 11.228, "positions_angstrom": {"La": [[3.183, 8.762, 2.894], [8.097, 10.682, 5.073], [0.494, 5.751, 0.664], [2.775, 1.362, 3.549], [4.732, 1.164, 6.907], [6.019, 6.387, 4.719], [9.563, 2.619, 9.704], [10.039, 1.66, 2.325], [3.496, 0.291, 10.857], [8.169, 10.476, 9.306], [4.792, 5.272, 1.126], [0.011, 3.232, 5.86]], "N": [[7.07, 4.121, 4.238], [0.231, 7.943, 8.1], [5.56, 3.289, 10.912], [6.93, 8.383, 8.364], [4.103, 9.3, 0.597], [7.327, 5.63, 0.999], [4.719, 8.159, 7.181], [7.057, 10.208, 2.747], [7.039, 8.389, 0.455], [9.027, 6.826, 7.218], [2.647, 6.453, 7.428], [0.969, 5.307, 9.38], [10.708, 9.885, 9.864], [4.665, 2.559, 4.743], [4.753, 7.557, 10.099], [9.753, 5.02, 4.958]], "O": [[4.358, 4.978, 3.473], [9.6, 4.357, 0.03], [2.575, 4.487, 0.83], [1.972, 8.412, 10.085], [9.562, 7.31, 0.49], [4.33, 4.559, 8.827], [6.263, 2.868, 8.145], [4.45, 10.979, 3.088], [6.219, 10.606, 6.881], [9.322, 2.516, 4.43], [0.353, 10.647, 6.022], [5.783, 10.286, 10.038], [2.236, 3.61, 4.629], [6.297, 6.063, 8.017], [7.757, 2.829, 1.203], [2.86, 7.019, 0.938], [1.376, 10.932, 0.39], [9.225, 9.639, 7.171], [0.186, 5.594, 6.793], [4.248, 4.793, 6.11], [1.717, 2.786, 10.274], [10.037, 10.782, 3.867], [8.756, 3.598, 7.514], [9.275, 4.249, 2.531], [1.573, 10.335, 3.632], [2.319, 3.703, 7.607], [5.899, 7.671, 2.804], [0.556, 3.028, 1.48], [7.502, 1.356, 10.358], [0.175, 7.528, 2.207], [6.92, 8.547, 5.504], [8.655, 8.148, 2.692], [8.384, 1.1, 7.888], [2.792, 0.294, 6.141], [3.739, 7.361, 4.828], [1.742, 10.3, 8.323], [6.7, 1.333, 3.562], [8.158, 6.528, 9.803], [5.775, 0.98, 1.151], [10.173, 0.852, 0.078], [0.127, 2.805, 8.258], [6.99, 1.952, 5.926], [2.992, 1.908, 1.237], [0.526, 1.371, 4.215], [10.52, 7.755, 5.572], [4.158, 1.85, 9.047], [2.269, 8.911, 6.176], [10.301, 9.805, 1.315]], "Si": [[0.3, 10.97, 4.415], [7.765, 6.836, 8.283], [7.12, 8.631, 2.229], [3.787, 4.032, 4.67], [10.077, 6.205, 5.991], [1.813, 10.373, 6.694], [5.429, 7.416, 8.553], [10.041, 8.263, 1.785], [5.109, 3.17, 9.316], [1.301, 3.69, 8.952], [8.752, 4.035, 4.103], [10.055, 8.286, 7.082], [1.956, 3.014, 0.681], [5.571, 8.973, 10.94], [7.676, 2.458, 7.353], [0.795, 9.171, 9.162], [3.278, 8.037, 10.981], [6.617, 2.091, 0.243], [3.292, 7.683, 6.356], [8.408, 4.371, 1.142], [6.346, 2.641, 4.515], [11.034, 10.669, 0.08], [5.951, 0.19, 2.6], [7.978, 6.924, 0.137], [3.421, 4.914, 7.516], [0.981, 6.37, 8.038], [6.217, 8.998, 6.879]]}}, "structure_relaxed_by_dft": {"cubic_cell_side_angstrom": 11.159, "positions_angstrom": {"La": [[2.846, 8.656, 2.846], [7.9, 10.696, 5.11], [0.591, 5.999, 0.443], [2.558, 1.394, 3.412], [4.623, 1.221, 6.836], [5.965, 6.349, 4.712], [9.47, 2.655, 9.628], [9.865, 1.454, 2.359], [3.525, 0.293, 10.77], [8.143, 10.389, 9.248], [4.816, 5.22, 1.155], [11.089, 3.218, 5.822]], "N": [[6.94, 4.112, 4.047], [0.258, 7.925, 8.005], [5.593, 3.343, 10.814], [6.908, 8.287, 8.312], [4.096, 9.215, 0.578], [7.406, 5.593, 0.864], [4.833, 7.733, 7.063], [6.925, 10.14, 2.772], [7.083, 8.382, 0.468], [9.01, 6.85, 7.099], [2.578, 6.398, 7.322], [0.935, 5.266, 9.248], [10.624, 9.715, 9.908], [4.523, 2.543, 4.598], [4.78, 7.447, 10.052], [9.569, 5.045, 4.858]], "O": [[4.247, 4.991, 3.412], [9.764, 4.373, 0.019], [2.276, 4.468, 0.954], [1.908, 8.177, 10.097], [9.629, 7.362, 0.678], [4.309, 4.619, 8.75], [6.204, 2.896, 8.038], [4.293, 10.992, 2.937], [5.909, 10.43, 6.798], [9.163, 2.481, 4.398], [0.343, 10.388, 6.166], [5.77, 10.203, 9.953], [2.105, 3.643, 4.587], [6.52, 5.872, 8.263], [7.848, 2.79, 1.019], [2.924, 6.9, 0.93], [1.405, 10.831, 0.422], [9.14, 9.613, 7.116], [0.153, 5.565, 6.662], [4.195, 4.745, 6.039], [1.549, 2.763, 10.274], [9.897, 10.613, 4.03], [8.711, 3.531, 7.399], [9.269, 4.148, 2.48], [1.474, 10.276, 3.724], [2.311, 3.627, 7.584], [5.976, 7.487, 2.756], [0.713, 2.439, 1.765], [7.436, 1.354, 10.139], [0.385, 7.814, 2.256], [6.916, 8.48, 5.455], [8.665, 8.195, 2.788], [8.233, 1.004, 7.654], [2.603, 0.48, 6.272], [3.607, 7.35, 4.732], [1.778, 10.24, 8.468], [6.604, 1.349, 3.446], [8.514, 6.756, 9.763], [5.799, 0.952, 1.039], [10.13, 0.897, 11.142], [0.096, 2.735, 8.184], [6.836, 1.991, 5.809], [3.156, 2.002, 1.13], [0.408, 1.301, 4.436], [10.507, 7.759, 5.452], [4.118, 1.907, 9.007], [2.54, 9.005, 6.319], [10.191, 9.958, 1.418]], "Si": [[0.222, 10.839, 4.592], [7.886, 6.832, 8.291], [7.112, 8.577, 2.26], [3.668, 4.022, 4.59], [9.994, 6.216, 5.853], [1.832, 10.353, 6.829], [5.51, 7.182, 8.547], [10.065, 8.391, 1.928], [5.091, 3.218, 9.235], [1.253, 3.632, 8.894], [8.633, 4.002, 4.01], [10.039, 8.304, 6.961], [1.875, 2.928, 0.744], [5.581, 8.902, 10.88], [7.585, 2.428, 7.227], [0.791, 9.056, 9.177], [3.324, 7.937, 10.906], [6.611, 2.089, 0.149], [3.305, 7.596, 6.306], [8.498, 4.35, 1.062], [6.199, 2.648, 4.376], [10.985, 10.646, 0.09], [5.83, 0.191, 2.524], [8.082, 6.964, 0.163], [3.357, 4.881, 7.442], [0.94, 6.326, 7.913], [6.16, 8.838, 6.835]]}}, "run_times": ["melt and quench on the learned potential PET-MAD-S 1.6 (with VASP's single points, to correct its pressure), 6 runs (100 to 103 atoms): 8,063 to 8,681 s each on 4 vCPUs (AMD EPYC).", "r²SCAN+rVV10 relaxation in VASP, 6 runs (100 to 103 atoms): 545 to 1,357 s each on 16 vCPUs (AMD EPYC, Intel Xeon).", "r²SCAN response to a field in VASP, 4 runs (103 atoms): 1,568 to 2,283 s each on 16 vCPUs (AMD EPYC, Intel Xeon).", "r²SCAN+rVV10 force constants in VASP, 4 runs (103 atoms): 837 to 1,593 s each on 16 vCPUs (AMD EPYC).", "r²SCAN+rVV10 elastic constants in VASP, 6 runs (100 to 103 atoms): 950 to 3,047 s each on 16 vCPUs (AMD EPYC).", "HSE06 levels in VASP, 4 runs (103 atoms): 201 to 342 s each on 16 vCPUs (AMD EPYC).", "r²SCAN optical spectrum in VASP, 4 runs (103 atoms): 750 to 1,220 s each on 16 vCPUs (AMD EPYC)."]}